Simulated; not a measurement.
{"formula": "RbEu2I5", "space_group": "P2_1/c", "property": "Mössbauer parameters", "of": {"nucleus": "151Eu"}, "method": {"name": "r²SCAN+rVV10", "program": "dft", "known_error": "In our tests its isomer shifts missed 26 measured ones by 1.3 mm/s on average, of a range of 14."}, "notes": ["The parameters are for atoms at rest. Velocities are for the γ ray of 21.54 keV. The coupling is eQVzz, for the ground level's tabulated quadrupole moment Q of +903 mb (Stone, IAEA, INDC(NDS)-0833, 2021). A site's number counts its element's sites in the structure's order.", "The isomer shift is against EuF₃, from the density at the nucleus by a straight line that is fitted to the measured shifts of 26 sites. It spreads the shifts of Eu(II) about half as widely again as they are measured. For Eu(III) it has held only in oxides and a fluoride. Beside Cl and Br, r²SCAN left that ion partly divalent, and its shift 4 mm/s too low. We haven't compared this nucleus's calculated couplings with measured ones.", "Spin–orbit coupling is left out, which can move the gradients at and beside Eu and I. In our tests it moved some heavy elements' by next to nothing, and Bi's in Bi₂Se₃ by over half.", "The gradients are those of the magnetic state, whose order, uneven filling of the orbitals or slight distortion can give a site a gradient or an asymmetry that the structure's symmetry forbids.", "Where the asymmetry is near 1, the signs and Vzz's axis say little.", "The line was fitted to shifts from −13.6 to +0.8 mm/s, so one outside that range may be further off.", "The remaining notes are on the crystal's structure and ground state.", "r²SCAN can make the volume of a compound of divalent Eu 5% too small.", "r²SCAN puts europium's filled 4f states too high, so the real gap may be much wider than r²SCAN's.", "With spin–orbit coupling a gap in r²SCAN+rVV10 is usually too narrow, so it needn't be nearer the real one than the gap without.", "r²SCAN+rVV10 can choose the wrong magnetic order, or give one to a crystal that really has none."], "caution": "The crystal's structure or ground state is in some doubt; see the notes after the results.", "structure": {"cell": {"a": 9.98, "b": 8.929, "c": 14.092, "beta": 90.26}, "sites": [["Rb", "4e", 0.0067, 0.0557, 0.332], ["Eu", "4e", 0.2516, 0.5763, 0.4933], ["Eu", "4e", 0.4977, 0.5295, 0.1801], ["I", "4e", 0.0405, 0.1781, 0.0803], ["I", "4e", 0.2699, 0.6868, 0.7184], ["I", "4e", 0.2804, 0.1617, 0.8155], ["I", "4e", 0.2845, 0.5417, 0.9979], ["I", "4e", 0.4573, 0.1639, 0.0969]], "relaxed_in": "r²SCAN+rVV10", "starting_structure": "a calculated one from the Materials Project"}, "values": {"sites": {"Eu1": {"isomer_shift_mm_per_s": -13.9, "quadrupole_coupling_mm_per_s": -5.31, "Vzz_1e21_V_per_m2": -4.22, "asymmetry": 0.93, "Vzz_axis": "at 21° to its shortest bond (to I)"}, "Eu2": {"isomer_shift_mm_per_s": -14.6, "quadrupole_coupling_mm_per_s": 5.23, "Vzz_1e21_V_per_m2": 4.16, "asymmetry": 0.57, "Vzz_axis": "at 87° to its shortest bond (to I)"}}, "mean_isomer_shift_mm_per_s": -14.2}, "ground_state": {"method": "r²SCAN+rVV10", "program": "dft", "energy_above_hull_meV_per_atom": 0, "magnetic_order": "ferromagnetic", "kind_of_order_is_decided_in_this_method": false}, "notes_on_the_results": {"notes": ["No hyperfine field is given, since in our tests at Eu and Gd its contact part was 3 to 8 times the whole measured field.", "The remaining notes are on the crystal's structure and ground state.", "The magnetic order is undecided, since the lowest states are too close to rank with confidence.", "The gap depends on the order: in r²SCAN+rVV10 and on the same k-points, another state, with opposed spins and no net moment, has a gap that is 0.05 eV wider.", "The ground state's band edges weren't searched for again with spin–orbit coupling, so its gap with that may be too wide."]}, "run_times": {"this_property": ["r²SCAN+rVV10 single point with electric field gradients (32 atoms, 36 k-points, spin-polarised): 3.2 min on 16 vCPUs (AMD EPYC)."]}}